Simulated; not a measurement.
{"series": "Loss of X from Zr(OH)3X as a radical, in the gas", "what_changes": "the ligand X", "about": "These values are gathered from the members' own records, and the series may have further members that aren't given here. A pair of members is compared in the methods that have both. The methods disagree on it if two put it in opposite orders, each by more than any stated margin, and it's otherwise too close to tell if one is within that margin. Signs are counted likewise. A percentage is null where the mean size is within the margin. Agreement between methods doesn't show that they're right.", "quantities": [{"quantity": "the reaction's enthalpy at 298 K, in kJ/mol", "methods_and_checks": ["Single points, in Gaussian bases, on PBE0-D3(BJ) structures, with shared vibrational and spin–orbit terms. CCSD(T) is in a triple-zeta basis, with MP2's correction to quadruple zeta. A member may never have been made. The check that follows covers only the members that are marked as within it. On 30 measured transition metals' bond enthalpies (nearly all to F, Cl or methyl, and none of them to Zr or Hf), ωB97M-V is off by a mean of 18 kJ/mol (4.8%), and passes the marks that were set beforehand."], "members": [{"member": "ZrF(OH)3 (X = F)", "ωB97M-V": 647.2, "PBE0-D3(BJ)": 632.6, "r²SCAN-D4": 643.9, "ωB97M(2)": 641.5, "CCSD(T)": 642.5}, {"member": "ZrCl(OH)3 (X = Cl)", "ωB97M-V": 499.0, "PBE0-D3(BJ)": 493.1, "r²SCAN-D4": 498.6, "ωB97M(2)": 493.6, "CCSD(T)": 489.9}, {"member": "Zr(NMe2)(OH)3 (X = NMe2, dimethylamido)", "ωB97M-V": 352.6, "PBE0-D3(BJ)": 342.7, "r²SCAN-D4": 334.4, "ωB97M(2)": 356.7, "CCSD(T)": 359.0}, {"member": "Zr(OH)4 (X = OH, hydroxo)", "ωB97M-V": 519.2, "PBE0-D3(BJ)": 504.3, "r²SCAN-D4": 506.3, "ωB97M(2)": 517.5, "CCSD(T)": 517.1}], "agreement": {"margin": 4.0, "all methods": {"on_each_member's_sign": {"agree": 4, "disagree": 0}, "on_each_pair's_order": {"agree": 6, "disagree": 0}}, "PBE0-D3(BJ) against ωB97M-V": {"on_each_member's_sign": {"agree": 4, "disagree": 0}, "on_each_pair's_order": {"agree": 6, "disagree": 0}, "mean_difference": -11.3, "mean_absolute_difference_as_percent_of_the_mean_size": 2.2, "mean_absolute_difference_in_changes_between_members_as_percent_of_their_mean_size": 3.5}, "r²SCAN-D4 against ωB97M-V": {"on_each_member's_sign": {"agree": 4, "disagree": 0}, "on_each_pair's_order": {"agree": 6, "disagree": 0}, "mean_difference": -8.7, "mean_absolute_difference_as_percent_of_the_mean_size": 1.7, "mean_absolute_difference_in_changes_between_members_as_percent_of_their_mean_size": 7.0}, "ωB97M(2) against ωB97M-V": {"on_each_member's_sign": {"agree": 4, "disagree": 0}, "on_each_pair's_order": {"agree": 6, "disagree": 0}, "mean_difference": -2.18, "mean_absolute_difference_as_percent_of_the_mean_size": 0.8, "mean_absolute_difference_in_changes_between_members_as_percent_of_their_mean_size": 3.7}, "CCSD(T) against ωB97M-V": {"on_each_member's_sign": {"agree": 4, "disagree": 0}, "on_each_pair's_order": {"agree": 6, "disagree": 0}, "mean_difference": -2.38, "mean_absolute_difference_as_percent_of_the_mean_size": 1.1, "mean_absolute_difference_in_changes_between_members_as_percent_of_their_mean_size": 5.4}}}, {"quantity": "the length of the bond that breaks, in Å", "methods_and_checks": ["Relaxed in PBE0-D3(BJ), in the DFT code. On 33 measured gas-phase bond lengths, PBE0-D3(BJ) is off by a mean of 0.009 Å (0.5%), and passes the marks that were set beforehand."], "members": [{"member": "ZrF(OH)3 (X = F)", "PBE0-D3(BJ)": 1.917}, {"member": "ZrCl(OH)3 (X = Cl)", "PBE0-D3(BJ)": 2.382}, {"member": "Zr(NMe2)(OH)3 (X = NMe2, dimethylamido)", "PBE0-D3(BJ)": 2.031}, {"member": "Zr(OH)4 (X = OH, hydroxo)", "PBE0-D3(BJ)": 1.932}]}]}